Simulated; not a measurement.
{"formula": "Cs2PuO2Br4", "space_group": "C2/m", "property": "effective masses", "method": {"name": "r²SCAN+rVV10 without spin–orbit coupling or phonons, as the bare bands' conductivity masses, averaged over each edge's carriers at 300 K", "program": "The DFT code and BoltzTraP2 26.3.1", "known_error": "We have no test on magnets or on bands as narrow as its electrons', whose masses depend strongly on the functional, and whose real carriers often hop as small polarons."}, "notes": ["A carrier's mass is the harmonic mean over directions.", "The distance to the next band is the least at one k-point, among the states within 0.1 eV of the edge.", "A density-of-states mass is that of one band with both spins which would hold as many carriers.", "The moments are held in their order, which a real crystal may have lost at 300 K. Another order, even of nearly the same energy, can halve or double a heavy mass.", "Values are capped at 50 mₑ. A heavier mass is only rough, and the interpolation's noise can make it far too light.", "In reality an actinide's 5f bands are much changed by spin–orbit coupling and by correlation, which are left out, so the figures for any edge that is made of them are only a rough guide.", "Coordinates of k are in the reciprocal axes of the conventional cell.", "The remaining notes are on the crystal's structure and ground state.", "A partly filled 5f shell has several states in r²SCAN, and a calculation can end in one that is up to 0.1 eV per atom above the lowest, with another gap and another ranking of the magnetic orders.", "r²SCAN puts the filled 5f levels of plutonium too high and the empty ones too low, so the real gap may be much wider than r²SCAN's, as it was by 1.5 to 2 eV in our tests of three dioxides.", "r²SCAN+rVV10 can choose the wrong magnetic order, or give one to a crystal that really has none."], "caution": "Some of these results are doubtful; see the notes after them.", "structure": {"cell": {"a": 12.137, "b": 8.003, "c": 6.033, "beta": 101.19}, "sites": [["Cs", "4i", 0.3352, 0, 0.6805], ["Pu", "2a", 0, 0, 0], ["O", "4i", 0.1125, 0, 0.2288], ["Br", "8j", 0.103, 0.2548, 0.7906]], "relaxed_in": "r²SCAN+rVV10", "starting_structure": "a calculated one, made by putting other elements into a structure from the Materials Project or the Crystallography Open Database and relaxing it with the learned potential PET-OMat"}, "values": {"electron_mass_mₑ": 10, "electron_masses_by_direction_mₑ": {"along b": 4.2, "along c": 19, "normal to the bc plane": "over 50"}, "electron_density_of_states_mass_mₑ": 8.1, "effective_density_of_conduction_states_at_300_K_per_cm3": 5.8e+20, "conduction_bottom_at": "zone-boundary point k = (0.5, 0.5, 0)", "distance_to_the_next_conduction_band_of_its_spin_eV": 0.18, "distance_to_the_conduction_bottom_of_the_other_spin_eV": 0.35, "hole_mass_mₑ": 1.9, "hole_masses_by_direction_mₑ": {"at 22° from [101]": 1.2, "along b": 1.8, "at 15° from [10−1]": 6.1}, "hole_density_of_states_mass_mₑ": 1.4, "effective_density_of_valence_states_at_300_K_per_cm3": 4.1e+19, "valence_top_at": "zone-boundary point k = (0, 0, 0.5)", "distance_to_the_next_valence_band_of_its_spin_eV": 0.32, "distance_to_the_valence_top_of_the_other_spin_eV": 0.23}, "ground_state": {"method": "r²SCAN+rVV10", "program": "dft", "energy_above_hull_meV_per_atom": 70, "magnetic_order": "ferromagnetic", "kind_of_order_is_decided_in_this_method": false}, "notes_on_the_results": {"notes": ["Electrons, whose edge lies at the zone-boundary point k = (0.5, 0.5, 0): 4.22 mₑ along b, 19.0 along c and 1400 normal to the bc plane, with a harmonic mean of 10.3. Their density-of-states mass, that of one band with both spins which would hold as many carriers as all their valleys do, is 8.11 mₑ. At the edge's own wavevector, the next band of its spin lies 0.29 eV higher. Among the states within 0.1 eV of the edge, that vertical distance falls to about 0.18 eV. The other spin's edge lies about 0.35 eV higher.", "The gap of these bands, 0.92 eV, is well under HSE06's, 1.96, so their edges may be other states than the real ones, or have other shapes.", "The remaining notes are on the crystal's structure and ground state.", "The ground state's moments on plutonium are the spins alone, without the orbital moments that spin–orbit coupling brings. The real moments on plutonium, and their order, may be quite different, or they may vanish.", "The magnetic order is undecided, since the lowest states are too close to rank with confidence.", "The gap depends on the order: in r²SCAN+rVV10 and on the same k-points, another state, with opposed spins and no net moment, has a gap that is 0.11 eV wider."]}, "run_times": {"this_property": ["r²SCAN+rVV10 single point with band energies, 6 runs (9 atoms, 144 k-points, spin-polarised): from 38 s (bands at 1 k-point) to 92 s (bands at 188 k-points) on 16 vCPUs (Intel Xeon), summing to 7.1 min.", "BoltzTraP2, band interpolation and Boltzmann transport (9 atoms, 8 bands, 499 irreducible k-points): 5 s on 4 vCPUs (AMD EPYC).", "Together these used 1.9 vCPU-hours."]}}